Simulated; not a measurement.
{"formula": "BaPdAuIn2", "space_group": "P4/nmm", "property": "surface energy and work function", "of": {"face": "(0 0 1)", "terminations": ["Ba, with In at 1.42 Å beneath it as cut", "Au, with 2 In at 1.51 Å beneath it as cut"]}, "method": {"name": "r²SCAN on a slab", "program": "dft", "known_error": "In our r²SCAN tests, work functions were 0.2 eV too low on average and up to 0.7 (37 faces of 16 crystals), and five elements' mean surface energies within 21% of measurement; compounds' are untested."}, "notes": ["The surface stress is rough: in our test on one face of a metal, it went from 0.8 to 1.9 N/m with the mesh and the thickness.", "The cut breaks 17.2 Ba–Au (3.68 Å), 17.2 Ba–In (3.75 Å) and 4.3 Au–In (2.79 Å) bonds per nm², for the two new faces together.", "The slab's two sides differ, so its energy and stress are their means, and any pair of numbers is in the order of the terminations.", "The slab is bare and stoichiometric. A learned potential (PET-OMat) chose its cut and starting positions, from which r²SCAN relaxed it, with its middle held. A reconstruction may have been missed, and no other thickness was tried.", "The values leave out spin–orbit coupling."], "structure": {"origin_choice": 2, "cell": {"a": 4.823, "c": 10.995}, "sites": [["Ba", "2c", 0.25, 0.25, 0.2385], ["Pd", "2a", 0.75, 0.25, 0], ["Au", "2c", 0.25, 0.25, 0.6369], ["In", "2b", 0.75, 0.25, 0.5], ["In", "2c", 0.25, 0.25, 0.8909]], "relaxed_in": "r²SCAN", "starting_structure": "a calculated one from the Open Quantum Materials Database", "slab": {"atoms": 10, "thickness_A": 11.0, "surface_cell": {"a": 4.82, "b": 4.82, "gamma": 90.0}}}, "values": {"mean_surface_energy_J_per_m2": 0.84, "work_function_eV": [1.77, 4.65], "mean_tensile_surface_stress_averaged_over_directions_N_per_m": -0.4, "outer_atoms_move_out_from_slab_middle_A": [{"Ba": -0.26}, {"Au": -0.22}]}, "ground_state": {"method": "r²SCAN", "program": "dft", "energy_above_hull_meV_per_atom": 2, "magnetic_order": "none"}, "notes_on_the_results": {"notes": ["Another cut of this face gives 0.78 J/m², as the mean of its two sides."]}, "run_times": {"this_property": ["The learned potential PET-OMat, first guess at the structure, which DFT may not use (10 atoms): 14 s on 4 vCPUs (AMD EPYC).", "The learned potential PET-OMat, screening and relaxations of candidate slabs, 4 runs (at most 112 atoms): from 32 s (1 face) to 4.8 min (13 faces) on 16 vCPUs, summing to 7.3 min.", "r²SCAN relaxation in a fixed cell, 5 runs (cell with vacuum): from 17 s (10 atoms, 64 k-points, 4 steps) to 57 s (30 atoms, 24 k-points, 4 steps) on 16 vCPUs (AMD EPYC), summing to 3.4 min.", "r²SCAN single point, 8 runs: from 15 s (10 atoms, 864 k-points) to 60 s (30 atoms, 60 k-points, cell with vacuum) on 16 vCPUs (AMD EPYC), summing to 4.3 min.", "r²SCAN single point (10 atoms, 144 k-points, cell with vacuum): 25 s on 4 vCPUs (Intel Xeon).", "Together these used 4.0 vCPU-hours.", "These runs were for 5 cuts of its faces together."]}}